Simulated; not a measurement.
{"formula": "MgSnP2", "space_group": "I-42d", "property": "infrared spectrum", "method": {"name": "r²SCAN, from the harmonic vibrations at Γ and the Born charges", "program": "dft", "known_error": "In our tests of r²SCAN on 200 measured infrared and Raman lines of 41 crystals, half of the frequencies were within 1.6% and nine in ten within 7%, soft ones worst, but no intensity was compared with a measurement."}, "notes": ["By symmetry, the optical modes are A1 + 3B1, seen in Raman spectra alone; 3B2 + 6E, seen in both Raman and infrared spectra; and 2A2, seen in neither.", "The lines are at their harmonic, transverse frequencies. Stability away from Γ wasn't calculated. Only some are described one by one, mostly the strongest. Intensities are areas, averaged over directions and for a mole of the formula as it's written. A relative one has the largest as 100, and is null where symmetry forbids the line. Brackets give the direction of the field that is absorbed. Only the main shares of the kinetic energy are given. A line with no motion named may still stretch bonds.", "The values leave out spin–orbit coupling.", "The remaining notes are on the crystal's structure and ground state.", "The gap in r²SCAN is typically 20 to 30% too narrow, by our tests."], "values": {"infrared_active_lines": 9, "strongest_line_cm-1": 344, "its_intensity_km_per_mol": 770, "total_intensity_km_per_mol": 1583, "highest_polar_longitudinal_frequency_cm-1": 388, "lines": [{"frequency_cm-1": 91, "symmetry": "E (⊥ c)", "relative_intensity": 0, "raman_active": true, "kinetic_energy": "Sn 67%, P 21%"}, {"frequency_cm-1": 325, "symmetry": "E (⊥ c)", "relative_intensity": 31, "raman_active": true, "kinetic_energy": "P 76%", "motion": "stretches Sn–P"}, {"frequency_cm-1": 331, "symmetry": "B2 (∥ c)", "relative_intensity": 54, "raman_active": true, "kinetic_energy": "P 72%, Mg 15%", "motion": "stretches Sn–P"}, {"frequency_cm-1": 337, "symmetry": "E (⊥ c)", "relative_intensity": 9, "raman_active": true, "kinetic_energy": "P 60%, Mg 36%", "motion": "stretches Mg–P"}, {"frequency_cm-1": 344, "symmetry": "E (⊥ c)", "relative_intensity": 100, "raman_active": true, "kinetic_energy": "P 56%, Mg 40%", "motion": "stretches Mg–P"}, {"frequency_cm-1": 354, "symmetry": "B2 (∥ c)", "relative_intensity": 8, "raman_active": true, "kinetic_energy": "P 66%, Mg 33%", "motion": "stretches Mg–P"}, {"frequency_cm-1": 365, "symmetry": "B1", "relative_intensity": null, "raman_active": true, "kinetic_energy": "P 68%, Mg 31%", "motion": "stretches Mg–P"}], "all_absorbing_lines_cm-1": [91, 121, 135, 237, 325, 331, 337, 344, 354], "their_relative_intensities": [0, 2, 1, 0, 31, 54, 9, 100, 8]}, "structure": {"cell": {"a": 5.901, "c": 11.494}, "sites": [["Mg", "4a", 0, 0, 0], ["Sn", "4b", 0, 0, 0.5], ["P", "8d", 0.2538, 0.25, 0.125]], "relaxed_in": "r²SCAN", "starting_structure": "a calculated one from the Materials Project"}, "ground_state": {"method": "r²SCAN", "program": "dft", "energy_above_hull_meV_per_atom": 0, "magnetic_order": "none"}, "notes_on_the_results": {"notes": ["The Born charges, as means over directions and each element's atoms, are 1.88 for Mg, 2.64 for Sn and −2.26 for P."]}, "run_times": {"this_property": ["r²SCAN DFPT Γ-point phonons, permittivity and Born charges with their ground state (8 atoms, 75 k-points, 672-point k-mesh for the field's response in a reduced basis): 2.1 min on 16 vCPUs (AMD EPYC)."]}}